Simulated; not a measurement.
{"material": "amorphous Ti₀.₆Be₀.₄O₁.₆ on GaN", "family": "amorphous insulators on GaN and silicon carbide", "design": {"channel": "GaN", "host": "Ti", "guest": "Be", "share": 0.4, "nitrogen": 0}, "what": "one periodic stack of amorphous Ti₀.₆Be₀.₄O₁.₆ and GaN(0001), with two interfaces", "formula": "Be18Ga120Ti27H18N120O81", "method": "Quenched from the melt with the learned potential PET-MAD, and partly relaxed in r²SCAN with the channel's inner planes held. The barriers use this stack's line-up, HSE06 edges for the channel, and dielectric-dependent PBE0 edges for the vibrating glass. The channel is two mirrored halves, whose backs are capped with hydrogen and face each other across a gap.", "check_against_measurements": {"summary": "Barriers for holes were compared with 18 photoemission values from three groups, mostly of simple oxides on GaN. A change of insulator within one group's values was 0.63 eV off, against 1.03 eV for predicting no change, but among the metal oxides alone it was hardly better than predicting no change. Barriers for electrons failed the same check (1.6 eV off, no better than no change), and oxynitrides, the interface's own dipole and the other properties are unchecked.", "properties": {"barrier for holes": {"bar": "missed, with an error in a change of 0.63 eV, where 0.5 was allowed and predicting no change gives 1.03", "least_change_taken_as_resolved": "0.65 eV"}}, "failed": {"barrier for electrons": "an error in a change of 1.63 eV, against a bar of 0.50 and 1.60 for predicting no change"}}, "known_limit": "Against 12 measured cases on GaN and SiC, ten of this method's conduction edges were within about 0.8 eV, as often high as low. MgO's was about 3 eV too low, and that of an oxide of Al and Ti 1.5 eV too high. So a change in the barrier for electrons between insulators was no better than predicting none.", "caveats": ["By our own rule, a cell is partly crystallised if its cations' strongest Bragg peak is over half a perfect crystal's. Glassy ones have 0.15 to 0.4 of it, and some lie between.", "The hybrid's gaps of these glasses can miss those of real films by about 2 eV either way. Silica's is 9.9 eV against a measured 8.9 (Afanas'ev and Stesmans, 2000), and MgO's barriers on GaN are 2.3 eV for holes and 0.1 for electrons, against a measured 1.2 and 2.8 (Supardan and colleagues, 2019)."], "against_photoemission": "This very pair wasn't compared. In the check's TiO₂ on GaN, the insulator's conduction edge over the channel's valence edge is 0.53 eV above one group's measured value, and the barrier for holes is 0.34 eV above one group's measured value. This design may miss by another amount.", "quench_ps": 14.1, "partly_crystallised": false, "strongest_bragg_peak_of_the_cations": 0.261, "barriers_ev": {"electrons": 0.627, "holes": 1.27}, "r2scan_gap_at_one_k_point_ev": 2.317, "largest_force_left_ev_angstrom": 0.041, "structure_from_learned_potential": {"lattice_angstrom": [[9.567, 5.524, 0.0], [-9.567, 5.524, 0.0], [0.0, 0.0, 45.158]], "sites_fractional": [["Ga", 0.9992, 0.5035, 0.6205], ["Ga", 0.1752, 0.8434, 0.6247], ["Ga", 0.0015, 0.0088, 0.6217], ["Ga", 0.1682, 0.3404, 0.6197], ["Ga", 0.3439, 0.6742, 0.6226], ["Ga", 0.3313, 0.1722, 0.6201], ["Ga", 0.5054, 0.5088, 0.6217], ["Ga", 0.6741, 0.8454, 0.6195], ["Ga", 0.5012, 0.0035, 0.6202], ["Ga", 0.661, 0.3349, 0.6227], ["Ga", 0.8369, 0.671, 0.6204], ["Ga", 0.8379, 0.1728, 0.6208], ["N", 0.172, 0.6732, 0.6097], ["N", 0.3356, 0.0068, 0.6071], ["N", 0.1664, 0.1727, 0.6063], ["N", 0.3383, 0.5062, 0.6073], ["N", 0.5033, 0.8388, 0.6056], ["N", 0.4987, 0.3399, 0.6068], ["N", 0.6719, 0.6748, 0.6072], ["N", 0.8394, 0.0087, 0.6052], ["N", 0.6686, 0.1721, 0.6081], ["N", 0.8301, 0.5002, 0.607], ["N", 0.0064, 0.8401, 0.6091], ["N", 0.0017, 0.3404, 0.6058], ["Ga", 0.1681, 0.6681, 0.5651], ["Ga", 0.3333, 0.0004, 0.564], ["Ga", 0.1663, 0.1672, 0.5636], ["Ga", 0.3344, 0.5012, 0.5641], ["Ga", 0.5002, 0.8336, 0.5634], ["Ga", 0.5, 0.3343, 0.5639], ["Ga", 0.6671, 0.6676, 0.5639], ["Ga", 0.8344, 0.0013, 0.5632], ["Ga", 0.6672, 0.1676, 0.5644], ["Ga", 0.8324, 0.4992, 0.5639], ["Ga", 0.0017, 0.8348, 0.5648], ["Ga", 0.9999, 0.3339, 0.5633], ["N", 0.0, 0.5, 0.5496], ["N", 0.1667, 0.8333, 0.5496], ["N", 0.0, 0.0, 0.5496], ["N", 0.1667, 0.3333, 0.5496], ["N", 0.3333, 0.6667, 0.5496], ["N", 0.3333, 0.1667, 0.5496], ["N", 0.5, 0.5, 0.5496], ["N", 0.6667, 0.8333, 0.5496], ["N", 0.5, 0.0, 0.5496], ["N", 0.6667, 0.3333, 0.5496], ["N", 0.8333, 0.6667, 0.5496], ["N", 0.8333, 0.1667, 0.5496], ["Ga", 0.0, 0.5, 0.5063], ["Ga", 0.1667, 0.8333, 0.5063], ["Ga", 0.0, 0.0, 0.5063], ["Ga", 0.1667, 0.3333, 0.5063], ["Ga", 0.3333, 0.6667, 0.5063], ["Ga", 0.3333, 0.1667, 0.5063], ["Ga", 0.5, 0.5, 0.5063], ["Ga", 0.6667, 0.8333, 0.5063], ["Ga", 0.5, 0.0, 0.5063], ["Ga", 0.6667, 0.3333, 0.5063], ["Ga", 0.8333, 0.6667, 0.5063], ["Ga", 0.8333, 0.1667, 0.5063], ["N", 0.1667, 0.6667, 0.4921], ["N", 0.3333, 1.0, 0.4921], ["N", 0.1667, 0.1667, 0.4921], ["N", 0.3333, 0.5, 0.4921], ["N", 0.5, 0.8333, 0.4921], ["N", 0.5, 0.3333, 0.4921], ["N", 0.6667, 0.6667, 0.4921], ["N", 0.8333, 1.0, 0.4921], ["N", 0.6667, 0.1667, 0.4921], ["N", 0.8333, 0.5, 0.4921], ["N", 0.0, 0.8333, 0.4921], ["N", 1.0, 0.3333, 0.4921], ["Ga", 0.1667, 0.6667, 0.4488], ["Ga", 0.3333, 1.0, 0.4488], ["Ga", 0.1667, 0.1667, 0.4488], ["Ga", 0.3333, 0.5, 0.4488], ["Ga", 0.5, 0.8333, 0.4488], ["Ga", 0.5, 0.3333, 0.4488], ["Ga", 0.6667, 0.6667, 0.4488], ["Ga", 0.8333, 1.0, 0.4488], ["Ga", 0.6667, 0.1667, 0.4488], ["Ga", 0.8333, 0.5, 0.4488], ["Ga", 0.0, 0.8333, 0.4488], ["Ga", 1.0, 0.3333, 0.4488], ["N", 0.0, 0.5, 0.4346], ["N", 0.1667, 0.8333, 0.4346], ["N", 0.0, 0.0, 0.4346], ["N", 0.1667, 0.3333, 0.4346], ["N", 0.3333, 0.6667, 0.4346], ["N", 0.3333, 0.1667, 0.4346], ["N", 0.5, 0.5, 0.4346], ["N", 0.6667, 0.8333, 0.4346], ["N", 0.5, 0.0, 0.4346], ["N", 0.6667, 0.3333, 0.4346], ["N", 0.8333, 0.6667, 0.4346], ["N", 0.8333, 0.1667, 0.4346], ["Ga", 0.0, 0.5, 0.3913], ["Ga", 0.1667, 0.8333, 0.3913], ["Ga", 0.0, 0.0, 0.3913], ["Ga", 0.1667, 0.3333, 0.3913], ["Ga", 0.3333, 0.6667, 0.3913], ["Ga", 0.3333, 0.1667, 0.3913], ["Ga", 0.5, 0.5, 0.3913], ["Ga", 0.6667, 0.8333, 0.3913], ["Ga", 0.5, 0.0, 0.3913], ["Ga", 0.6667, 0.3333, 0.3913], ["Ga", 0.8333, 0.6667, 0.3913], ["Ga", 0.8333, 0.1667, 0.3913], ["N", 0.1667, 0.6667, 0.3771], ["N", 0.3333, 1.0, 0.3771], ["N", 0.1667, 0.1667, 0.3771], ["N", 0.3333, 0.5, 0.3771], ["N", 0.5, 0.8333, 0.3771], ["N", 0.5, 0.3333, 0.3771], ["N", 0.6667, 0.6667, 0.3771], ["N", 0.8333, 1.0, 0.3771], ["N", 0.6667, 0.1667, 0.3771], ["N", 0.8333, 0.5, 0.3771], ["N", 0.0, 0.8333, 0.3771], ["N", 1.0, 0.3333, 0.3771], ["H", 0.3333, 1.0, 0.3545], ["H", 0.1667, 0.1667, 0.3545], ["H", 0.3333, 0.5, 0.3545], ["H", 0.5, 0.8333, 0.3545], ["H", 0.6667, 0.6667, 0.3545], ["H", 0.6667, 0.1667, 0.3545], ["H", 0.8333, 0.5, 0.3545], ["H", 0.0, 0.8333, 0.3545], ["H", 1.0, 0.3333, 0.3545], ["Ga", 0.9903, 0.4912, 0.9961], ["Ga", 0.162, 0.8359, 0.9988], ["Ga", 0.9933, 0.9966, 0.0014], ["Ga", 0.1663, 0.3309, 0.0011], ["Ga", 0.338, 0.667, 0.9971], ["Ga", 0.3279, 0.1623, 0.9998], ["Ga", 0.4975, 0.4977, 0.0033], ["Ga", 0.6649, 0.8304, 0.0023], ["Ga", 0.492, 0.9936, 0.0023], ["Ga", 0.6605, 0.3271, 0.9987], ["Ga", 0.8308, 0.6607, 0.0001], ["Ga", 0.8297, 0.165, 0.0031], ["N", 0.1637, 0.6638, 0.0095], ["N", 0.3269, 0.9984, 0.0155], ["N", 0.1623, 0.1617, 0.0146], ["N", 0.3312, 0.5008, 0.0148], ["N", 0.4979, 0.8301, 0.0151], ["N", 0.4958, 0.3274, 0.0145], ["N", 0.6662, 0.6639, 0.0149], ["N", 0.8298, 0.9989, 0.0159], ["N", 0.66, 0.1617, 0.0146], ["N", 0.8283, 0.4929, 0.014], ["N", 0.9936, 0.8287, 0.0145], ["N", 0.9998, 0.3334, 0.0137], ["Ga", 0.1663, 0.666, 0.0555], ["Ga", 0.3319, 0.0, 0.0579], ["Ga", 0.1667, 0.166, 0.0576], ["Ga", 0.333, 0.5009, 0.0577], ["Ga", 0.4992, 0.8324, 0.0578], ["Ga", 0.4998, 0.3316, 0.0576], ["Ga", 0.6676, 0.6665, 0.058], ["Ga", 0.8333, 0.9999, 0.0584], ["Ga", 0.6654, 0.1664, 0.0578], ["Ga", 0.833, 0.4987, 0.0569], ["Ga", 0.9994, 0.8325, 0.0574], ["Ga", 0.0007, 0.3347, 0.0573], ["N", 0.0, 0.5, 0.0717], ["N", 0.1667, 0.8333, 0.0717], ["N", 0.0, 0.0, 0.0717], ["N", 0.1667, 0.3333, 0.0717], ["N", 0.3333, 0.6667, 0.0717], ["N", 0.3333, 0.1667, 0.0717], ["N", 0.5, 0.5, 0.0717], ["N", 0.6667, 0.8333, 0.0717], ["N", 0.5, 0.0, 0.0717], ["N", 0.6667, 0.3333, 0.0717], ["N", 0.8333, 0.6667, 0.0717], ["N", 0.8333, 0.1667, 0.0717], ["Ga", 0.0, 0.5, 0.115], ["Ga", 0.1667, 0.8333, 0.115], ["Ga", 0.0, 0.0, 0.115], ["Ga", 0.1667, 0.3333, 0.115], ["Ga", 0.3333, 0.6667, 0.115], ["Ga", 0.3333, 0.1667, 0.115], ["Ga", 0.5, 0.5, 0.115], ["Ga", 0.6667, 0.8333, 0.115], ["Ga", 0.5, 0.0, 0.115], ["Ga", 0.6667, 0.3333, 0.115], ["Ga", 0.8333, 0.6667, 0.115], ["Ga", 0.8333, 0.1667, 0.115], ["N", 0.1667, 0.6667, 0.1292], ["N", 0.3333, 1.0, 0.1292], ["N", 0.1667, 0.1667, 0.1292], ["N", 0.3333, 0.5, 0.1292], ["N", 0.5, 0.8333, 0.1292], ["N", 0.5, 0.3333, 0.1292], ["N", 0.6667, 0.6667, 0.1292], ["N", 0.8333, 1.0, 0.1292], ["N", 0.6667, 0.1667, 0.1292], ["N", 0.8333, 0.5, 0.1292], ["N", 0.0, 0.8333, 0.1292], ["N", 1.0, 0.3333, 0.1292], ["Ga", 0.1667, 0.6667, 0.1725], ["Ga", 0.3333, 1.0, 0.1725], ["Ga", 0.1667, 0.1667, 0.1725], ["Ga", 0.3333, 0.5, 0.1725], ["Ga", 0.5, 0.8333, 0.1725], ["Ga", 0.5, 0.3333, 0.1725], ["Ga", 0.6667, 0.6667, 0.1725], ["Ga", 0.8333, 1.0, 0.1725], ["Ga", 0.6667, 0.1667, 0.1725], ["Ga", 0.8333, 0.5, 0.1725], ["Ga", 0.0, 0.8333, 0.1725], ["Ga", 1.0, 0.3333, 0.1725], ["N", 0.0, 0.5, 0.1867], ["N", 0.1667, 0.8333, 0.1867], ["N", 0.0, 0.0, 0.1867], ["N", 0.1667, 0.3333, 0.1867], ["N", 0.3333, 0.6667, 0.1867], ["N", 0.3333, 0.1667, 0.1867], ["N", 0.5, 0.5, 0.1867], ["N", 0.6667, 0.8333, 0.1867], ["N", 0.5, 0.0, 0.1867], ["N", 0.6667, 0.3333, 0.1867], ["N", 0.8333, 0.6667, 0.1867], ["N", 0.8333, 0.1667, 0.1867], ["Ga", 0.0, 0.5, 0.2301], ["Ga", 0.1667, 0.8333, 0.2301], ["Ga", 0.0, 0.0, 0.2301], ["Ga", 0.1667, 0.3333, 0.2301], ["Ga", 0.3333, 0.6667, 0.2301], ["Ga", 0.3333, 0.1667, 0.2301], ["Ga", 0.5, 0.5, 0.2301], ["Ga", 0.6667, 0.8333, 0.2301], ["Ga", 0.5, 0.0, 0.2301], ["Ga", 0.6667, 0.3333, 0.2301], ["Ga", 0.8333, 0.6667, 0.2301], ["Ga", 0.8333, 0.1667, 0.2301], ["N", 0.1667, 0.6667, 0.2442], ["N", 0.3333, 1.0, 0.2442], ["N", 0.1667, 0.1667, 0.2442], ["N", 0.3333, 0.5, 0.2442], ["N", 0.5, 0.8333, 0.2442], ["N", 0.5, 0.3333, 0.2442], ["N", 0.6667, 0.6667, 0.2442], ["N", 0.8333, 1.0, 0.2442], ["N", 0.6667, 0.1667, 0.2442], ["N", 0.8333, 0.5, 0.2442], ["N", 0.0, 0.8333, 0.2442], ["N", 1.0, 0.3333, 0.2442], ["H", 0.3333, 1.0, 0.2668], ["H", 0.1667, 0.1667, 0.2668], ["H", 0.3333, 0.5, 0.2668], ["H", 0.5, 0.8333, 0.2668], ["H", 0.6667, 0.6667, 0.2668], ["H", 0.6667, 0.1667, 0.2668], ["H", 0.8333, 0.5, 0.2668], ["H", 0.0, 0.8333, 0.2668], ["H", 1.0, 0.3333, 0.2668], ["Ti", 0.015, 0.3493, 0.6811], ["O", 0.6881, 0.8387, 0.9618], ["Be", 0.2329, 0.8741, 0.8277], ["O", 0.0322, 0.5751, 0.8212], ["Be", 0.8959, 0.5538, 0.6767], ["O", 0.1408, 0.9072, 0.8525], ["O", 0.0486, 0.2314, 0.708], ["Be", 0.6562, 0.049, 0.8463], ["O", 0.4203, 0.9423, 0.9644], ["O", 0.8149, 0.151, 0.8588], ["O", 0.8184, 0.0092, 0.7092], ["O", 0.1836, 0.577, 0.7682], ["Ti", 0.5328, 0.7505, 0.9306], ["Ti", 0.3364, 0.9955, 0.9394], ["Ti", 0.913, 0.0556, 0.8686], ["Ti", 0.2322, 0.2039, 0.7725], ["Ti", 0.0684, 0.6377, 0.7846], ["O", 0.2754, 0.4003, 0.7628], ["Be", 0.1964, 0.309, 0.8365], ["O", 0.7896, 0.686, 0.8109], ["O", 0.1826, 0.8161, 0.7927], ["O", 0.3805, 0.2138, 0.8663], ["Ti", 0.7706, 0.692, 0.8503], ["O", 0.6928, 0.8977, 0.6585], ["O", 0.0934, 0.1529, 0.8549], ["O", 0.7232, 0.0399, 0.7553], ["O", 0.0922, 0.0095, 0.7154], ["Ti", 0.6692, 0.5425, 0.9344], ["O", 0.2772, 0.8719, 0.9038], ["O", 0.1207, 0.5016, 0.7103], ["O", 0.9658, 0.9916, 0.9606], ["O", 0.3249, 0.4298, 0.8548], ["Be", 0.0406, 0.9429, 0.7461], ["O", 0.6112, 0.533, 0.8608], ["Ti", 0.3888, 0.8355, 0.8775], ["O", 0.8344, 0.6401, 0.6609], ["O", 0.6385, 0.6689, 0.917], ["O", 0.5348, 0.876, 0.7049], ["Be", 0.9138, 0.562, 0.9383], ["O", 0.3007, 0.1689, 0.6609], ["Be", 0.2854, 0.9795, 0.7822], ["O", 0.4921, 0.111, 0.918], ["O", 0.7789, 0.4914, 0.914], ["Be", 0.8024, 0.2948, 0.9462], ["O", 0.5551, 0.0033, 0.8731], ["O", 0.649, 0.2832, 0.748], ["O", 0.8943, 0.5772, 0.7654], ["O", 0.1481, 0.8882, 0.9601], ["O", 0.1658, 0.5183, 0.8743], ["O", 0.1625, 0.3676, 0.6599], ["Ti", 0.1419, 0.1433, 0.6901], ["Ti", 0.3537, 0.9251, 0.6908], ["O", 0.5101, 0.4799, 0.9626], ["Ti", 0.082, 0.8068, 0.8904], ["O", 0.6016, 0.3162, 0.6617], ["O", 0.89, 0.8331, 0.756], ["O", 0.3122, 0.288, 0.7081], ["Be", 0.8906, 0.5427, 0.8887], ["Be", 0.8141, 0.2624, 0.8821], ["O", 0.5964, 0.5654, 0.7607], ["O", 0.0394, 0.1859, 0.7658], ["O", 0.6134, 0.0006, 0.8149], ["O", 0.8232, 0.1639, 0.9616], ["Be", 0.8383, 0.0234, 0.6726], ["Be", 0.3056, 0.5222, 0.8832], ["Ti", 0.8161, 0.3987, 0.7377], ["O", 0.3245, 0.0384, 0.8161], ["O", 0.4096, 0.6975, 0.6615], ["Be", 0.5905, 0.2674, 0.9263], ["O", 0.3346, 0.1647, 0.957], ["Ti", 0.8924, 0.1637, 0.7343], ["O", 0.2122, 0.8709, 0.6653], ["Be", 0.0428, 0.9249, 0.9449], ["Be", 0.4302, 0.5887, 0.6792], ["O", 0.8694, 0.1833, 0.6611], ["Ti", 0.8108, 0.0124, 0.9423], ["Ti", 0.4387, 0.4414, 0.7391], ["O", 0.0949, 0.3585, 0.82], ["O", 0.9363, 0.4499, 0.9566], ["Ti", 0.2691, 0.6228, 0.7287], ["O", 0.2738, 0.7834, 0.7187], ["O", 0.1694, 0.0165, 0.7683], ["O", 0.5629, 0.4277, 0.7115], ["O", 0.8103, 0.8739, 0.8582], ["O", 0.4284, 0.1074, 0.7096], ["O", 0.2477, 0.2326, 0.8123], ["O", 0.4006, 0.6751, 0.9583], ["Ti", 0.783, 0.6651, 0.7712], ["O", 0.4862, 0.9672, 0.6604], ["O", 0.8844, 0.412, 0.8702], ["Ti", 0.6499, 0.8604, 0.7282], ["O", 0.85, 0.2817, 0.7128], ["O", 0.908, 0.0708, 0.9079], ["O", 0.9699, 0.484, 0.6615], ["O", 0.3032, 0.7991, 0.8441], ["O", 0.5246, 0.5358, 0.6634], ["O", 0.9902, 0.0344, 0.6618], ["Ti", 0.2425, 0.099, 0.842], ["Ti", 0.6876, 0.5853, 0.6898], ["O", 0.6637, 0.303, 0.9583], ["O", 0.0469, 0.9175, 0.911], ["Ti", 0.5609, 0.9688, 0.7774], ["O", 0.9331, 0.3481, 0.7649], ["O", 0.2126, 0.3325, 0.9622], ["O", 0.5164, 0.8, 0.7608], ["O", 0.4004, 0.5703, 0.714], ["O", 0.9052, 0.6714, 0.8682], ["O", 0.022, 0.6435, 0.9115], ["O", 0.8323, 0.6351, 0.9593], ["Be", 0.607, 0.0704, 0.9072], ["O", 0.5203, 0.3609, 0.9158], ["Ti", 0.0959, 0.3687, 0.7783], ["Ti", 0.3534, 0.3436, 0.9418], ["Ti", 0.4481, 0.3959, 0.8766], ["O", 0.6907, 0.7236, 0.7092], ["O", 0.4185, 0.6948, 0.8931], ["Ti", 0.454, 0.2616, 0.6873], ["Ti", 0.04, 0.4559, 0.8475], ["Be", 0.4833, 0.17, 0.7469], ["O", 0.7448, 0.2257, 0.9122], ["Be", 0.5424, 0.8603, 0.6699], ["O", 0.4088, 0.2635, 0.7582], ["O", 0.6253, 0.9449, 0.9224], ["O", 0.3384, 0.4282, 0.9075], ["O", 0.4344, 0.0283, 0.766], ["O", 0.8257, 0.526, 0.7075]]}, "structure_after_r2scan": {"lattice_angstrom": [[9.567, 5.524, 0.0], [-9.567, 5.524, 0.0], [0.0, 0.0, 45.158]], "sites_fractional": [["Ga", 0.9996, 0.501, 0.6203], ["Ga", 0.1763, 0.8407, 0.6246], ["Ga", 0.0025, 0.0063, 0.6216], ["Ga", 0.1694, 0.3389, 0.6195], ["Ga", 0.3445, 0.6718, 0.6228], ["Ga", 0.3321, 0.1701, 0.62], ["Ga", 0.5062, 0.5069, 0.6216], ["Ga", 0.675, 0.8432, 0.6195], ["Ga", 0.5023, 0.0011, 0.6205], ["Ga", 0.6617, 0.3328, 0.6224], ["Ga", 0.8378, 0.6684, 0.6205], ["Ga", 0.8389, 0.1707, 0.6206], ["N", 0.1726, 0.6708, 0.6097], ["N", 0.3368, 0.0048, 0.6073], ["N", 0.1674, 0.1709, 0.6064], ["N", 0.3396, 0.505, 0.6072], ["N", 0.5041, 0.8366, 0.6057], ["N", 0.4992, 0.3379, 0.6069], ["N", 0.6731, 0.6728, 0.6074], ["N", 0.8403, 0.0068, 0.6052], ["N", 0.6694, 0.17, 0.6081], ["N", 0.831, 0.4982, 0.6068], ["N", 0.0072, 0.8378, 0.6091], ["N", 0.0026, 0.3384, 0.6057], ["Ga", 0.1682, 0.6678, 0.5651], ["Ga", 0.3335, 0.0002, 0.5641], ["Ga", 0.1663, 0.167, 0.5636], ["Ga", 0.3346, 0.5011, 0.564], ["Ga", 0.5002, 0.8335, 0.5635], ["Ga", 0.4999, 0.3342, 0.5639], ["Ga", 0.6674, 0.6674, 0.564], ["Ga", 0.8345, 0.0011, 0.5631], ["Ga", 0.6672, 0.1672, 0.5644], ["Ga", 0.8325, 0.499, 0.5638], ["Ga", 0.0017, 0.8344, 0.5648], ["Ga", 0.0, 0.3337, 0.5633], ["N", 0.0, 0.5, 0.5496], ["N", 0.1667, 0.8333, 0.5496], ["N", 0.0, 0.0, 0.5496], ["N", 0.1667, 0.3333, 0.5496], ["N", 0.3333, 0.6667, 0.5496], ["N", 0.3333, 0.1667, 0.5496], ["N", 0.5, 0.5, 0.5496], ["N", 0.6667, 0.8333, 0.5496], ["N", 0.5, 0.0, 0.5496], ["N", 0.6667, 0.3333, 0.5496], ["N", 0.8333, 0.6667, 0.5496], ["N", 0.8333, 0.1667, 0.5496], ["Ga", 0.0, 0.5, 0.5063], ["Ga", 0.1667, 0.8333, 0.5063], ["Ga", 0.0, 0.0, 0.5063], ["Ga", 0.1667, 0.3333, 0.5063], ["Ga", 0.3333, 0.6667, 0.5063], ["Ga", 0.3333, 0.1667, 0.5063], ["Ga", 0.5, 0.5, 0.5063], ["Ga", 0.6667, 0.8333, 0.5063], ["Ga", 0.5, 0.0, 0.5063], ["Ga", 0.6667, 0.3333, 0.5063], ["Ga", 0.8333, 0.6667, 0.5063], ["Ga", 0.8333, 0.1667, 0.5063], ["N", 0.1667, 0.6667, 0.4921], ["N", 0.3333, 1.0, 0.4921], ["N", 0.1667, 0.1667, 0.4921], ["N", 0.3333, 0.5, 0.4921], ["N", 0.5, 0.8333, 0.4921], ["N", 0.5, 0.3333, 0.4921], ["N", 0.6667, 0.6667, 0.4921], ["N", 0.8333, 1.0, 0.4921], ["N", 0.6667, 0.1667, 0.4921], ["N", 0.8333, 0.5, 0.4921], ["N", 0.0, 0.8333, 0.4921], ["N", 1.0, 0.3333, 0.4921], ["Ga", 0.1667, 0.6667, 0.4488], ["Ga", 0.3333, 1.0, 0.4488], ["Ga", 0.1667, 0.1667, 0.4488], ["Ga", 0.3333, 0.5, 0.4488], ["Ga", 0.5, 0.8333, 0.4488], ["Ga", 0.5, 0.3333, 0.4488], ["Ga", 0.6667, 0.6667, 0.4488], ["Ga", 0.8333, 1.0, 0.4488], ["Ga", 0.6667, 0.1667, 0.4488], ["Ga", 0.8333, 0.5, 0.4488], ["Ga", 0.0, 0.8333, 0.4488], ["Ga", 1.0, 0.3333, 0.4488], ["N", 0.0, 0.5, 0.4346], ["N", 0.1667, 0.8333, 0.4346], ["N", 0.0, 0.0, 0.4346], ["N", 0.1667, 0.3333, 0.4346], ["N", 0.3333, 0.6667, 0.4346], ["N", 0.3333, 0.1667, 0.4346], ["N", 0.5, 0.5, 0.4346], ["N", 0.6667, 0.8333, 0.4346], ["N", 0.5, 0.0, 0.4346], ["N", 0.6667, 0.3333, 0.4346], ["N", 0.8333, 0.6667, 0.4346], ["N", 0.8333, 0.1667, 0.4346], ["Ga", 0.0, 0.5, 0.3913], ["Ga", 0.1667, 0.8333, 0.3913], ["Ga", 0.0, 0.0, 0.3913], ["Ga", 0.1667, 0.3333, 0.3913], ["Ga", 0.3333, 0.6667, 0.3913], ["Ga", 0.3333, 0.1667, 0.3913], ["Ga", 0.5, 0.5, 0.3913], ["Ga", 0.6667, 0.8333, 0.3913], ["Ga", 0.5, 0.0, 0.3913], ["Ga", 0.6667, 0.3333, 0.3913], ["Ga", 0.8333, 0.6667, 0.3913], ["Ga", 0.8333, 0.1667, 0.3913], ["N", 0.1667, 0.6667, 0.3771], ["N", 0.3333, 1.0, 0.3771], ["N", 0.1667, 0.1667, 0.3771], ["N", 0.3333, 0.5, 0.3771], ["N", 0.5, 0.8333, 0.3771], ["N", 0.5, 0.3333, 0.3771], ["N", 0.6667, 0.6667, 0.3771], ["N", 0.8333, 1.0, 0.3771], ["N", 0.6667, 0.1667, 0.3771], ["N", 0.8333, 0.5, 0.3771], ["N", 0.0, 0.8333, 0.3771], ["N", 1.0, 0.3333, 0.3771], ["H", 0.3333, 1.0, 0.3545], ["H", 0.1667, 0.1667, 0.3545], ["H", 0.3333, 0.5, 0.3545], ["H", 0.5, 0.8333, 0.3545], ["H", 0.6667, 0.6667, 0.3545], ["H", 0.6667, 0.1667, 0.3545], ["H", 0.8333, 0.5, 0.3545], ["H", 0.0, 0.8333, 0.3545], ["H", 1.0, 0.3333, 0.3545], ["Ga", 0.9899, 0.4898, 0.996], ["Ga", 0.1627, 0.8358, 0.9991], ["Ga", 0.9934, 0.9955, 0.0008], ["Ga", 0.1667, 0.3304, 0.0009], ["Ga", 0.3383, 0.6664, 0.997], ["Ga", 0.3296, 0.1623, 0.9992], ["Ga", 0.4979, 0.4975, 0.003], ["Ga", 0.6657, 0.8302, 0.0022], ["Ga", 0.4927, 0.9929, 0.0022], ["Ga", 0.6615, 0.3269, 0.9989], ["Ga", 0.8315, 0.6601, 0.0], ["Ga", 0.8303, 0.1638, 0.0031], ["N", 0.164, 0.6633, 0.0094], ["N", 0.3283, 0.9986, 0.0153], ["N", 0.1633, 0.1609, 0.0141], ["N", 0.3317, 0.5001, 0.0147], ["N", 0.4984, 0.8294, 0.0149], ["N", 0.4964, 0.3275, 0.0143], ["N", 0.6669, 0.6635, 0.0147], ["N", 0.8307, 0.998, 0.0158], ["N", 0.6608, 0.1612, 0.0146], ["N", 0.8289, 0.4925, 0.0141], ["N", 0.9942, 0.8284, 0.0145], ["N", 0.0004, 0.3326, 0.0137], ["Ga", 0.1662, 0.6658, 0.0554], ["Ga", 0.3322, 0.0003, 0.0578], ["Ga", 0.1667, 0.1658, 0.0573], ["Ga", 0.333, 0.5008, 0.0576], ["Ga", 0.4993, 0.8324, 0.0578], ["Ga", 0.4997, 0.3317, 0.0574], ["Ga", 0.6676, 0.6664, 0.0578], ["Ga", 0.8334, 0.9998, 0.0584], ["Ga", 0.6654, 0.1663, 0.0577], ["Ga", 0.8329, 0.4988, 0.057], ["Ga", 0.9992, 0.8325, 0.0574], ["Ga", 0.0008, 0.3346, 0.0572], ["N", 0.0, 0.5, 0.0717], ["N", 0.1667, 0.8333, 0.0717], ["N", 0.0, 0.0, 0.0717], ["N", 0.1667, 0.3333, 0.0717], ["N", 0.3333, 0.6667, 0.0717], ["N", 0.3333, 0.1667, 0.0717], ["N", 0.5, 0.5, 0.0717], ["N", 0.6667, 0.8333, 0.0717], ["N", 0.5, 0.0, 0.0717], ["N", 0.6667, 0.3333, 0.0717], ["N", 0.8333, 0.6667, 0.0717], ["N", 0.8333, 0.1667, 0.0717], ["Ga", 0.0, 0.5, 0.115], ["Ga", 0.1667, 0.8333, 0.115], ["Ga", 0.0, 0.0, 0.115], ["Ga", 0.1667, 0.3333, 0.115], ["Ga", 0.3333, 0.6667, 0.115], ["Ga", 0.3333, 0.1667, 0.115], ["Ga", 0.5, 0.5, 0.115], ["Ga", 0.6667, 0.8333, 0.115], ["Ga", 0.5, 0.0, 0.115], ["Ga", 0.6667, 0.3333, 0.115], ["Ga", 0.8333, 0.6667, 0.115], ["Ga", 0.8333, 0.1667, 0.115], ["N", 0.1667, 0.6667, 0.1292], ["N", 0.3333, 1.0, 0.1292], ["N", 0.1667, 0.1667, 0.1292], ["N", 0.3333, 0.5, 0.1292], ["N", 0.5, 0.8333, 0.1292], ["N", 0.5, 0.3333, 0.1292], ["N", 0.6667, 0.6667, 0.1292], ["N", 0.8333, 1.0, 0.1292], ["N", 0.6667, 0.1667, 0.1292], ["N", 0.8333, 0.5, 0.1292], ["N", 0.0, 0.8333, 0.1292], ["N", 1.0, 0.3333, 0.1292], ["Ga", 0.1667, 0.6667, 0.1725], ["Ga", 0.3333, 1.0, 0.1725], ["Ga", 0.1667, 0.1667, 0.1725], ["Ga", 0.3333, 0.5, 0.1725], ["Ga", 0.5, 0.8333, 0.1725], ["Ga", 0.5, 0.3333, 0.1725], ["Ga", 0.6667, 0.6667, 0.1725], ["Ga", 0.8333, 1.0, 0.1725], ["Ga", 0.6667, 0.1667, 0.1725], ["Ga", 0.8333, 0.5, 0.1725], ["Ga", 0.0, 0.8333, 0.1725], ["Ga", 1.0, 0.3333, 0.1725], ["N", 0.0, 0.5, 0.1867], ["N", 0.1667, 0.8333, 0.1867], ["N", 0.0, 0.0, 0.1867], ["N", 0.1667, 0.3333, 0.1867], ["N", 0.3333, 0.6667, 0.1867], ["N", 0.3333, 0.1667, 0.1867], ["N", 0.5, 0.5, 0.1867], ["N", 0.6667, 0.8333, 0.1867], ["N", 0.5, 0.0, 0.1867], ["N", 0.6667, 0.3333, 0.1867], ["N", 0.8333, 0.6667, 0.1867], ["N", 0.8333, 0.1667, 0.1867], ["Ga", 0.0, 0.5, 0.2301], ["Ga", 0.1667, 0.8333, 0.2301], ["Ga", 0.0, 0.0, 0.2301], ["Ga", 0.1667, 0.3333, 0.2301], ["Ga", 0.3333, 0.6667, 0.2301], ["Ga", 0.3333, 0.1667, 0.2301], ["Ga", 0.5, 0.5, 0.2301], ["Ga", 0.6667, 0.8333, 0.2301], ["Ga", 0.5, 0.0, 0.2301], ["Ga", 0.6667, 0.3333, 0.2301], ["Ga", 0.8333, 0.6667, 0.2301], ["Ga", 0.8333, 0.1667, 0.2301], ["N", 0.1667, 0.6667, 0.2442], ["N", 0.3333, 1.0, 0.2442], ["N", 0.1667, 0.1667, 0.2442], ["N", 0.3333, 0.5, 0.2442], ["N", 0.5, 0.8333, 0.2442], ["N", 0.5, 0.3333, 0.2442], ["N", 0.6667, 0.6667, 0.2442], ["N", 0.8333, 1.0, 0.2442], ["N", 0.6667, 0.1667, 0.2442], ["N", 0.8333, 0.5, 0.2442], ["N", 0.0, 0.8333, 0.2442], ["N", 1.0, 0.3333, 0.2442], ["H", 0.3333, 1.0, 0.2668], ["H", 0.1667, 0.1667, 0.2668], ["H", 0.3333, 0.5, 0.2668], ["H", 0.5, 0.8333, 0.2668], ["H", 0.6667, 0.6667, 0.2668], ["H", 0.6667, 0.1667, 0.2668], ["H", 0.8333, 0.5, 0.2668], ["H", 0.0, 0.8333, 0.2668], ["H", 1.0, 0.3333, 0.2668], ["Ti", 0.0165, 0.3438, 0.6806], ["O", 0.6861, 0.8381, 0.9616], ["Be", 0.2411, 0.8714, 0.828], ["O", 0.0347, 0.5634, 0.8211], ["Be", 0.8953, 0.5461, 0.6767], ["O", 0.1488, 0.9036, 0.8524], ["O", 0.052, 0.2253, 0.7074], ["Be", 0.6694, 0.0536, 0.8459], ["O", 0.4224, 0.9404, 0.964], ["O", 0.8298, 0.1573, 0.8581], ["O", 0.822, 0.0027, 0.709], ["O", 0.1872, 0.5683, 0.768], ["Ti", 0.5316, 0.7469, 0.9307], ["Ti", 0.3363, 0.9894, 0.9389], ["Ti", 0.9204, 0.0538, 0.8681], ["Ti", 0.2363, 0.1945, 0.7723], ["Ti", 0.0754, 0.6314, 0.7848], ["O", 0.2799, 0.3916, 0.763], ["Be", 0.2009, 0.3023, 0.8362], ["O", 0.7967, 0.6784, 0.8105], ["O", 0.1903, 0.8093, 0.7934], ["O", 0.3902, 0.215, 0.8658], ["Ti", 0.7767, 0.6912, 0.8497], ["O", 0.6944, 0.8922, 0.6587], ["O", 0.1026, 0.149, 0.8556], ["O", 0.7283, 0.0395, 0.7547], ["O", 0.0964, 0.0005, 0.7152], ["Ti", 0.6717, 0.5422, 0.9341], ["O", 0.284, 0.8695, 0.9036], ["O", 0.1185, 0.4953, 0.7099], ["O", 0.9635, 0.9861, 0.9601], ["O", 0.3293, 0.4268, 0.854], ["Be", 0.0463, 0.9341, 0.7459], ["O", 0.6165, 0.5358, 0.8611], ["Ti", 0.4017, 0.84, 0.8774], ["O", 0.8349, 0.6332, 0.661], ["O", 0.6392, 0.6676, 0.9169], ["O", 0.5351, 0.868, 0.7052], ["Be", 0.9136, 0.5596, 0.9381], ["O", 0.3025, 0.1631, 0.6608], ["Be", 0.2917, 0.9718, 0.7822], ["O", 0.496, 0.11, 0.9182], ["O", 0.7814, 0.4929, 0.9137], ["Be", 0.801, 0.2908, 0.9455], ["O", 0.5671, 0.011, 0.8725], ["O", 0.6538, 0.2767, 0.7476], ["O", 0.9015, 0.5696, 0.7654], ["O", 0.152, 0.8903, 0.9604], ["O", 0.1635, 0.5076, 0.8733], ["O", 0.1656, 0.3659, 0.6596], ["Ti", 0.1443, 0.1353, 0.6901], ["Ti", 0.3555, 0.9172, 0.6908], ["O", 0.5088, 0.4807, 0.9623], ["Ti", 0.088, 0.8031, 0.8903], ["O", 0.6035, 0.313, 0.6616], ["O", 0.8956, 0.8242, 0.7556], ["O", 0.3146, 0.2808, 0.7078], ["Be", 0.8931, 0.5411, 0.8884], ["Be", 0.8201, 0.2612, 0.8825], ["O", 0.6022, 0.5561, 0.7605], ["O", 0.0447, 0.1763, 0.7651], ["O", 0.626, 0.9993, 0.8149], ["O", 0.8223, 0.1599, 0.962], ["Be", 0.8402, 0.0178, 0.6725], ["Be", 0.3072, 0.5206, 0.8821], ["Ti", 0.8216, 0.392, 0.7374], ["O", 0.3317, 0.0344, 0.8159], ["O", 0.4093, 0.6928, 0.662], ["Be", 0.5606, 0.2572, 0.931], ["O", 0.3434, 0.1678, 0.9564], ["Ti", 0.8981, 0.1587, 0.7341], ["O", 0.2144, 0.8637, 0.6653], ["Be", 0.0449, 0.9238, 0.9447], ["Be", 0.4302, 0.5831, 0.6793], ["O", 0.8723, 0.1777, 0.6608], ["Ti", 0.8077, 0.0103, 0.9414], ["Ti", 0.4432, 0.4342, 0.7392], ["O", 0.097, 0.3467, 0.8196], ["O", 0.9331, 0.4468, 0.9566], ["Ti", 0.2687, 0.6145, 0.7282], ["O", 0.2748, 0.7765, 0.7191], ["O", 0.1748, 0.0072, 0.768], ["O", 0.5646, 0.4208, 0.7111], ["O", 0.8157, 0.8739, 0.8567], ["O", 0.4309, 0.0997, 0.7095], ["O", 0.2516, 0.225, 0.8121], ["O", 0.3981, 0.6719, 0.9581], ["Ti", 0.7892, 0.6562, 0.7708], ["O", 0.4896, 0.9631, 0.6606], ["O", 0.8837, 0.4099, 0.8705], ["Ti", 0.6549, 0.8564, 0.728], ["O", 0.8533, 0.2746, 0.7123], ["O", 0.9083, 0.0598, 0.9073], ["O", 0.9685, 0.4764, 0.6612], ["O", 0.3127, 0.7975, 0.8445], ["O", 0.5256, 0.5323, 0.6634], ["O", 0.9923, 0.0291, 0.6618], ["Ti", 0.251, 0.0959, 0.8421], ["Ti", 0.6877, 0.5788, 0.6895], ["O", 0.6612, 0.3009, 0.9583], ["O", 0.058, 0.9184, 0.9109], ["Ti", 0.5697, 0.965, 0.7776], ["O", 0.9391, 0.3392, 0.7641], ["O", 0.2105, 0.3315, 0.9618], ["O", 0.5299, 0.7971, 0.7617], ["O", 0.3998, 0.5618, 0.714], ["O", 0.9108, 0.6714, 0.8681], ["O", 0.0259, 0.6413, 0.9116], ["O", 0.8339, 0.636, 0.9592], ["Be", 0.6138, 0.0742, 0.9069], ["O", 0.5184, 0.3606, 0.9163], ["Ti", 0.1007, 0.3592, 0.7781], ["Ti", 0.3518, 0.3453, 0.9412], ["Ti", 0.4519, 0.396, 0.8762], ["O", 0.6906, 0.7164, 0.7093], ["O", 0.42, 0.6922, 0.8926], ["Ti", 0.4558, 0.2535, 0.6873], ["Ti", 0.0348, 0.4393, 0.8472], ["Be", 0.4885, 0.1623, 0.7469], ["O", 0.7586, 0.2173, 0.9126], ["Be", 0.5443, 0.8553, 0.6701], ["O", 0.4132, 0.2557, 0.7579], ["O", 0.6223, 0.9402, 0.9217], ["O", 0.3383, 0.4274, 0.9067], ["O", 0.44, 0.0212, 0.7659], ["O", 0.8271, 0.5175, 0.7075]]}, "definitions": "The barrier for holes is the channel's valence edge less the insulator's, and that for electrons is the insulator's conduction edge less the channel's. By our own rule, the glass's valence edge passes over one filled level for every 20 anions, which in oxides usually puts it 0.2 to 0.7 eV under the highest, and with nitrogen can put it further. Its conduction edge passes over up to as many empty levels that are spread over fewer than ten atoms.", "run_times": ["r²SCAN and HSE06 on the channel's crystal (4 atoms): 11 s on 16 vCPUs (Intel Xeon).", "melt, quench and vibrations of the glass with PET-MAD, 6 runs (117 atoms): 2,431 to 4,009 s each on 4 vCPUs (AMD EPYC).", "r²SCAN relaxation of the glass in the DFT code, 6 runs (117 atoms): 171 to 417 s each on 16 vCPUs (AMD EPYC).", "levels of the glass in the DFT code, once with HSE06 and twice with dielectric-dependent PBE0, 6 runs (117 atoms): 434 to 1,098 s each on 16 vCPUs (AMD EPYC, Intel Xeon).", "melt and quench of the insulator on the channel with PET-MAD, 10 runs (294 atoms): 985 to 2,356 s each on 16 vCPUs (AMD EPYC, Intel Xeon).", "r²SCAN relaxation of the stack in the DFT code, 10 runs (384 atoms): 344 to 1,113 s each on 16 vCPUs (Intel Xeon)."]}